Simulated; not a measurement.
{"formula": "La2Mg15Al2", "space_group": "R-3m", "property": "orbital make-up of the electronic states", "method": {"name": "r²SCAN, with Löwdin's projections of the states", "program": "our DFT code", "known_error": "In our tests on 61 crystals, our DFT code and VASP agreed within 0.05 eV on a centre and 1 point on a share nine times in ten, but another choice of orbitals often changes a share by 10 to 60% of itself, and typically moves a centre by 0.1 eV, or by 0.3 for an early metal's d and 0.7 for a metal's p."}, "notes": ["Our DFT code projects the states on free atoms' orbitals, made orthogonal by Löwdin's method, and our own script averages over energy, so counts and shares are approximate.", "A shell's centre is the mean energy of the middle 80% of its filled states, over all its element's atoms, and its marks are the means around their 10% and 90% points. Its count includes its share of the bonds, so a formally empty shell has one too.", "Energies are from the Fermi level, and states are counted down to −12 eV, or −17 for La 5d and Al 3p. A shell may have gaps between its marks, so its centre is a mean and needn't be a level. Weight in a distant band can pull a mark far out, and the centre too.", "Densities of states are of both spins, and are converged to about 5%, except beside narrow peaks and in dips. Those at the Fermi level are averaged over about 0.1 eV, so beside a steep edge they take in its tail.", "The d shell of La is wide enough to take in part of the neighbours' states, so its weight in the filled states and at the Fermi level can be too high.", "The f shell of La is empty in the free atom, so its count is mixed in from other states, and its weight in the filled states and at the Fermi level depends much on the projection."], "caution": "Some of these results are doubtful; see the notes after them.", "structure": {"cell": {"a": 10.201, "c": 15.06}, "sites": [["La", "6c", 0, 0, 0.3233], ["Mg", "9d", 0.5, 0, 0.5], ["Mg", "18f", 0.2974, 0, 0], ["Mg", "18h", 0.1646, 0.8354, 0.4872], ["Al", "6c", 0, 0, 0.0925]], "relaxed_in": "r²SCAN", "starting_structure": "a calculated one from the Alexandria database"}, "values": {"filled_shells": {"La 5d": {"electrons_per_atom": 3.1, "centre_eV": -1.41, "lower_mark_eV": -3.6, "upper_mark_eV": -0.4}, "La 4f": {"electrons_per_atom": 0.1, "centre_eV": -0.93, "lower_mark_eV": -2.6, "upper_mark_eV": -0.1}, "Al 3p": {"electrons_per_atom": 3.2, "centre_eV": -2.54, "lower_mark_eV": -5.5, "upper_mark_eV": -0.7}}, "states_at_the_fermi_level_per_eV_per_atom": 0.28, "mean_states_per_eV_per_atom_in_ranges_from_the_fermi_level": {"−1.5 to 0 eV": 0.46, "−0.3 to 0 eV": 0.28, "0 to 0.3 eV": 0.37, "0 to 1.5 eV": 0.66}, "shares_at_the_fermi_level_percent": {"La 5d": 27, "Al 3p": 11, "La 4f": 4, "the rest": 59}, "states_at_the_fermi_level_per_eV_per_atom_of_its_element": {"La 5d": 0.7, "La 4f": 0.1, "Al 3p": 0.28}}, "ground_state": {"method": "r²SCAN", "program": "our DFT code", "energy_above_hull_meV_per_atom": 43, "magnetic_order": "none"}, "notes_on_the_results": {"notes": ["Within 1.5 eV of the Fermi level the density of states, per eV and atom and averaged over about 0.1 eV, is highest (2.02) at the upper end of that range. Within 1.5 eV of the Fermi level it is lowest (0.26) at −0.05 eV.", "The rest of the states lies in shells that aren't named, such as most elements' outer s, or in no orbital, as between the atoms. At the Fermi level it is so large that the named shells are a poor description. Most metals' empty p shells aren't projected on, so their neighbours' counts and shares take in part of that weight."]}, "run_times": {"this_property": ["Our DFT code, r²SCAN single point with density of states (19 atoms, 5×5×5 k-mesh, 9×9×9 k-mesh for the density of states): 31 s on 16 vCPUs (AMD EPYC)."]}}